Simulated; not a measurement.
{"formula": "LaGeS3", "space_group": "P2_1/c", "property": "band gap under pressure", "method": {"name": "r²SCAN, from cells of slightly less and more volume with the shape and atoms relaxed, at 0 K", "program": "dft", "known_error": "In our tests of r²SCAN on nine mostly stiff crystals without moments, the gap's dE/d ln V was on average 1.0 eV from the measured one and its dE/dP 7 meV per GPa, though a soft crystal's error per GPa can be many times that."}, "notes": ["The remaining notes are on the crystal's structure and ground state.", "The gap in r²SCAN is typically 20 to 30% too narrow, by our tests."], "caution": "Some of these results are doubtful; see the notes after them.", "values": {"gap_slope_with_pressure_meV_per_GPa": -15.3, "gap_slope_with_log_volume_eV": 0.72, "least_direct_gap_slope_with_log_volume_eV": -0.1, "hydrostatic_bulk_modulus_GPa": 46.9}, "structure": {"cell": {"a": 6.782, "b": 7.669, "c": 11.247, "beta": 124.44}, "sites": [["La", "4e", 0.2139, 0.1254, 0.2528], ["Ge", "4e", 0.1502, 0.604, 0.0711], ["S", "4e", 0.0697, 0.1801, 0.9298], ["S", "4e", 0.2921, 0.6878, 0.9452], ["S", "4e", 0.4193, 0.0198, 0.777]], "relaxed_in": "r²SCAN", "starting_structure": "a calculated one from the Alexandria database"}, "ground_state": {"method": "r²SCAN", "program": "dft", "energy_above_hull_meV_per_atom": 21, "band_gap_eV": 2.31, "magnetic_order": "none"}, "notes_on_the_results": {"notes": ["With 2% less and more volume (steps of 0.02 in ln V), and the shape and atoms relaxed, the pressure changes by +0.98 and −0.89 GPa, which is a bulk modulus of 46.9 GPa. Each 1% of volume changes a by 0.46%, b by 0.19% and c by 0.40%, and the angles too.", "The r²SCAN gap changes by −16 meV when squeezed and by +12 meV when stretched, so dE/d ln V is 0.72 eV and dE/dP is −15.3 meV per GPa.", "The least direct gap changes by +1 meV when squeezed and by −3 meV when stretched, so its dE/d ln V is −0.10 eV and its dE/dP is 2.2 meV per GPa. The two sides differ, so that slope is rough.", "A slope of under 1 eV in the volume is within the method's error, so even its sign is unsure."]}, "run_times": {"this_property": ["r²SCAN relaxation in a fixed cell, 9 runs (20 atoms, 90 k-points): from 15 s (3 steps) to 38 s (5 steps) on 16 vCPUs (AMD EPYC), summing to 4.1 min.", "r²SCAN single point with band energies, 3 runs (20 atoms, 24 k-points): from 13 s (bands at 29 k-points) to 17 s (bands at 57 k-points) on 16 vCPUs (AMD EPYC), summing to 43 s.", "Together these used 77 vCPU-minutes."]}}